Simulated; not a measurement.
{"formula": "CrTe2", "space_group": "P-3m1", "property": "relaxed structure and ground state", "method": {"name": "vdW-DF3-opt2", "program": "VASP 6.6.1", "in_general": "The crystal is relaxed with density functional theory in VASP, a plane-wave PAW code, using vdW-DF3-opt2, a nonlocal van der Waals functional, with spin. DFT starts from a learned potential's guess (PET-MAD or PET-OMat) where that lies near the starting structure, and from the starting structure too where the guess goes far. A few collinear magnetic orders are tried wherever a moment survives, and the relaxation keeps the starting symmetry unless such an order lowers it. All this is at 0 K, for perfectly ordered crystals, without zero-point energy, spin–orbit coupling or a Hubbard U. VASP gives the energies, forces and stresses, and our own optimiser moves the atoms and the cell, with the stress corrected for the finite cutoff.", "caveats": ["This functional's exchange is a GGA's, which makes a magnetic insulator's gap far too narrow, or closes it. In our test rev-vdW-DF2 gave NiCl₂ 1.0 eV, where HSE06 gave 4.2.", "The ground state's runs didn't search the filling of the open d or f shell, so a state of lower energy, perhaps with a gap, may have been missed."]}, "notes": ["This functional's exchange is a GGA's, which makes a magnetic insulator's gap far too narrow, or closes it. In our test rev-vdW-DF2 gave NiCl₂ 1.0 eV, where HSE06 gave 4.2."], "structure": {"cell": {"a": 3.795, "c": 6.046}, "sites": [["Cr", "1a", 0, 0, 0], ["Te", "2d", "1/3", "2/3", 0.2561]], "relaxed_in": "vdW-DF3-opt2", "starting_structure": "a calculated one from the Materials Project", "before_relaxation": {"space_group": "P-3m1", "cell": {"a": 3.863, "c": 6.2}, "sites": [["Cr", "1a", 0, 0, 0], ["Te", "2d", "1/3", "2/3", 0.2479]]}}, "values": {"volume_Å3_per_atom": 25.14, "density_g_per_cm3": 6.76, "formation_energy_eV_per_atom": -0.165, "band_gap_eV": 0.0, "magnetic_order": "ferromagnetic", "net_spin_moment_μB_per_formula_unit": 2.44, "largest_atomic_spin_moment_μB": 2.65}, "notes_on_the_results": {"notes": ["Relaxed CrTe₂: space group P-3m1, 3 atoms in the primitive cell, 25.14 Å³ per atom, 6.76 g/cm³", "Neighbours: Cr has 6 Te at 2.68 Å [CrTe₆ octahedron]. Te has 3 Cr at 2.68 Å. The shortest Cr–Cr distance is 3.80 Å.", "The strongest bonds, judged by their lengths, form layers, and the shortest contact between those is Te–Te at 3.67 Å.", "Formation energy: −0.165 eV per atom, from antiferromagnetic bcc Cr (space group Im-3m) and trigonal Te (space group P3_121).", "Magnetism: ferromagnetic, with a net moment of 2.44 μB per formula unit (μ₀M = 0.377 T). The moments within atomic spheres, whose radii are about 0.4 of each atom's shortest bond and so grow with it, are Cr 2.65, Te −0.14 μB.", "This is the lowest state found from eight collinear starts. On the structure relaxed from parallel spins, rougher runs with fewer k-points give the states these energies in meV per Cr, by the share of Cr–Cr pairs that are opposed: parallel, 0; none at 3.78 Å, half at 6.08 Å and none at 6.55 Å, +9.3; none at 3.78 Å, all at 6.08 Å and none at 6.55 Å, +22; 2/3 at 3.78 Å, none at 6.08 Å and 1/3 at 6.55 Å, +63. With each relaxed and with the full k-points, the best other state lies 6.4 meV per Cr higher. The list leaves out further states, from +66 up.", "Band gap (vdW-DF3-opt2): none, so it is a metal. The density of states at the Fermi level, averaged over about 0.1 eV, is 0.51 per eV per atom. Its spin polarisation is 48%, in favour of the majority spin."]}, "run_times": {"this_calculation": ["VASP, vdW-DF3-opt2 single point, 11 runs (light settings): from 20 s (3 atoms, 450 k-points) to 3.5 min (12 atoms, 144 k-points, spin-polarised) on 16 vCPUs (AMD EPYC), summing to 19 min.", "The learned potential PET-OMat, finite-difference Hessian to precondition DFT's relaxation, 7 runs: from 9 s (3 atoms) to 10 s (6 atoms) on 4 vCPUs (AMD EPYC), summing to 67 s.", "VASP, vdW-DF3-opt2 relaxation, 7 runs (spin-polarised): from 2.5 min (3 atoms, 288 k-points, 5 steps) to 23 min (12 atoms, 441 k-points, 4 steps) on 16 vCPUs, summing to 75 min.", "VASP, vdW-DF3-opt2 single point with band energies (3 atoms, 1,764 k-points, bands at 190 k-points, spin-polarised): 2.2 min on 16 vCPUs (AMD EPYC).", "Together these used 26 vCPU-hours."]}}